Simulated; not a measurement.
{"material": "amorphous Ga₁₉S₈₁", "family": "infrared chalcogenide glasses", "design": {"base": "S", "second": "Ga", "second_percent": 19, "third": null, "third_percent": 0, "fourth": null, "fourth_percent": 0}, "nominal_atomic_percent": {"Ga": 19.0, "S": 81.0}, "method": "One cell of this glass. A learned potential (a NEP) made a melt of about 100 atoms at 1400 K. The DFT code then cooled it on r²SCAN+rVV10's own forces, from 1200 to 300 K at 14 K/ps under 0.3 GPa, at Γ, with large-core PAW datasets, a cutoff of 300 eV, a smearing of 0.15 eV, steps of 7 fs and a loose convergence of the electrons. It then relaxed the atoms and the volume at 0 K, with its usual datasets. One cell's values scatter about the glass's. The load was chosen to bring six trial glasses near their measured densities when a learned potential cooled them. So fast a quench leaves more disorder than a real glass has, and the composition may really crystallise or unmix. The DFT code calculated the cells in r²SCAN+rVV10 at Γ, without spin. A cell counts as relaxed if no force is over 0.15 eV/Å. A learned potential proposes how the ions follow a strain or a field, and directions in which it slides are pinned. That can leave one cell's modulus a fifth too high. The moduli are Voigt's averages, an upper bound. Neighbours are counted within 0.4 Å of the sum of their covalent radii but not across four-membered rings, and their means are over the atoms. The mean bond length averages each kind of bond's median. The formation energy is from the elements' crystals, in the same build and at the same cutoff but on their own k-meshes, with no correction. The electrons' responses are plain r²SCAN's. ε∞ and the Born charges are by perturbation theory, on a shifted 2×2×2 mesh. The spectrum is the DFT code's, of independent electrons on a 2×2×2 mesh, with the empty bands raised by HSE06's shift. Tauc's line is fitted where α is 100,000 to 400,000 per cm. The index is at 1550 nm, from that spectrum alone. The index leaves out the defects' absorption, below the Tauc gap or under 0.25 eV in r²SCAN. From that cut up to the foot of the range of Tauc's fit, or to 0.2 eV above the cut if that is higher, ε₂ is capped by a curve of Tauc's form, (1 − cut/E)², which is scaled to meet the spectrum there, so that ε₂ falls to zero with no step. That shape is a choice. The cut, and the share of ε₂ that the cap keeps, are the whole glass's. A nearly gapless cell's index can be a fifth from the others'.", "check_against_measurements": "None of these values has been checked against measurements.", "atoms_in_the_cell": {"Ga": 18, "S": 79}, "density_g_per_cm3": 2.525, "youngs_modulus_gpa": null, "mean_coordination": 2.557, "mean_bond_length_angstrom": 2.201, "formation_energy_ev_per_atom": -0.247, "static_dielectric_constant": 6.774, "refractive_index": 2.134, "tauc_gap_ev": 2.335, "bulk_modulus_gpa": null, "shear_modulus_gpa": null, "electronic_dielectric_constant": 4.864, "hse06_gap_between_levels_at_gamma_ev": 1.962, "failures": [], "structure_relaxed_by_dft": {"cubic_cell_side_angstrom": 13.555, "positions_angstrom": {"Ga": [[0.954, 5.947, 10.031], [11.012, 9.649, 6.894], [12.121, 7.585, 4.14], [5.956, 9.362, 3.971], [4.217, 0.179, 3.239], [1.394, 2.993, 10.699], [4.554, 8.312, 8.655], [9.652, 10.173, 10.076], [8.294, 10.677, 6.694], [8.788, 1.794, 5.634], [4.658, 11.349, 6.683], [1.123, 13.436, 9.59], [11.114, 10.124, 2.261], [4.066, 11.288, 10.384], [8.269, 7.26, 8.622], [8.337, 1.656, 8.652], [6.796, 12.677, 9.945], [11.723, 7.846, 9.624]], "S": [[8.821, 1.837, 3.413], [10.759, 9.255, 0.244], [4.804, 12.63, 8.632], [10.672, 1.977, 8.465], [4.655, 9.189, 10.673], [9.222, 5.101, 8.386], [3.336, 12.341, 4.956], [1.005, 9.132, 0.799], [1.103, 9.92, 11.133], [10.46, 12.452, 2.235], [2.528, 4.846, 11.592], [7.582, 3.934, 8.272], [12.672, 8.145, 6.401], [10.808, 2.497, 6.47], [2.403, 6.301, 1.538], [10.247, 11.531, 5.999], [5.758, 11.976, 11.94], [2.804, 1.96, 0.839], [12.755, 5.423, 3.943], [5.038, 0.21, 12.804], [1.205, 12.586, 7.521], [2.75, 10.654, 3.861], [7.638, 0.443, 6.936], [2.215, 2.17, 6.742], [3.476, 4.843, 8.485], [6.509, 6.08, 4.121], [2.719, 1.316, 10.246], [7.63, 6.612, 0.077], [10.14, 0.829, 13.053], [5.603, 6.658, 0.526], [6.148, 12.938, 2.312], [11.173, 3.886, 0.513], [0.601, 5.25, 5.446], [11.993, 6.642, 7.683], [7.631, 5.27, 12.119], [5.642, 7.542, 5.268], [9.004, 8.455, 6.79], [7.753, 10.816, 8.95], [4.591, 2.176, 4.248], [4.268, 10.065, 2.62], [9.747, 11.609, 11.773], [9.252, 9.214, 3.552], [2.525, 6.684, 8.432], [12.148, 1.698, 3.161], [13.174, 7.305, 11.199], [7.603, 9.239, 2.355], [6.326, 0.711, 0.747], [11.311, 13.526, 8.828], [6.144, 6.74, 8.519], [0.799, 0.725, 6.385], [1.985, 11.866, 11.19], [6.559, 11.218, 5.353], [0.021, 4.031, 9.305], [12.851, 9.631, 3.531], [2.202, 9.113, 12.67], [9.505, 7.904, 10.489], [12.225, 3.886, 12.334], [6.152, 3.823, 12.863], [9.53, 2.598, 0.265], [4.125, 1.617, 6.186], [11.645, 0.034, 3.988], [11.463, 13.286, 0.671], [2.381, 4.906, 4.491], [5.682, 4.633, 1.087], [4.241, 4.828, 10.37], [11.72, 10.109, 9.037], [2.405, 0.166, 1.831], [1.18, 3.104, 0.815], [8.102, 5.258, 5.138], [0.022, 2.32, 12.655], [12.565, 0.216, 10.419], [9.956, 7.247, 3.509], [2.904, 6.65, 3.501], [3.618, 9.42, 6.956], [0.583, 7.128, 1.061], [7.649, 1.059, 10.622], [9.09, 10.387, 13.284], [7.211, 3.649, 6.045], [10.429, 3.081, 3.484]]}}, "notes_on_the_results": {"why_null": "Values of youngs_modulus_gpa, bulk_modulus_gpa and shear_modulus_gpa that aren't known to be sound are left out."}, "run_times": ["melt and quench on a learned NEP in LAMMPS, and an anneal on PET-MAD-S 1.6, of which only 4 hot melts are used here, 6 runs (97 to 104 atoms): 1,184 to 1,416 s each on 4 vCPUs (AMD EPYC).", "r²SCAN+rVV10 dynamics in the DFT code, for one of a quench's four stages, 16 runs (97 to 104 atoms): 266 to 400 s each on one H100.", "r²SCAN+rVV10 relaxation, 4 runs (97 to 104 atoms): 71 to 143 s each on 8 vCPUs (Intel Xeon).", "r²SCAN optical spectrum and HSE06 levels in the DFT code, 4 runs (97 to 104 atoms): 50 to 192 s each on 16 vCPUs (AMD EPYC, Intel Xeon).", "r²SCAN+rVV10 elastic constants in the DFT code, with the ions' moves proposed by the learned potential PET-MAD-S 1.6, 4 runs (97 to 104 atoms): 216 to 247 s each on 16 vCPUs (AMD EPYC, Intel Xeon).", "r²SCAN response to a field in the DFT code, 4 runs (97 to 104 atoms): 14 to 18 s each on one H100.", "r²SCAN+rVV10 force constants in the DFT code, along moves proposed by the learned potential PET-MAD-S 1.6, 4 runs (97 to 104 atoms): 141 to 255 s each on 16 vCPUs (AMD EPYC, Intel Xeon)."]}